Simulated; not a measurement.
{"formula": "BaInBi", "space_group": "P3m1", "property": "effective masses", "method": {"name": "r²SCAN+rVV10 without spin–orbit coupling or phonons, as the bare bands' conductivity masses, averaged over each edge's carriers at 300 K", "program": "The DFT code and BoltzTraP2 26.3.1", "known_error": "In our tests on two lead chalcogenides, of whose gaps spin–orbit coupling takes much, masses without it were about four times the measured ones or more."}, "notes": ["A carrier's mass is the harmonic mean over directions.", "The distance to the next band is the least at one k-point, among the states within 0.1 eV of the edge.", "Coordinates of k are in the reciprocal axes of the conventional cell.", "The remaining notes are on the crystal's structure and ground state.", "The ground state's two gaps alone don't show whether spin–orbit coupling has inverted the bands.", "Without spin–orbit coupling, the gap in r²SCAN+rVV10 of a compound of Pb, Bi or Po can be far wider than the real one, as it is in PbTe and Bi₂Te₃.", "With spin–orbit coupling a gap in r²SCAN+rVV10 is usually too narrow, unless the bands are inverted, so it needn't be nearer the real one than the gap without."], "caution": "Some of these results are doubtful; see the notes after them.", "structure": {"cell": {"a": 4.881, "c": 5.402}, "sites": [["Ba", "1a", 0, 0, 0], ["In", "1b", "1/3", "2/3", 0.3742], ["Bi", "1c", "2/3", "1/3", 0.5986]], "relaxed_in": "r²SCAN+rVV10", "starting_structure": "a calculated one from the Alexandria database"}, "values": {"electron_mass_mₑ": 0.23, "electron_masses_by_direction_mₑ": {"in the ab plane": 0.18, "along c": 0.67}, "electron_density_of_states_mass_mₑ": 1.5, "effective_density_of_conduction_states_at_300_K_per_cm3": 4.5e+19, "conduction_bottom_at": "near k = (0.08, 0.08, 0.5)", "distance_to_the_next_conduction_band_eV": 0.38, "hole_mass_mₑ": 0.23, "hole_masses_by_direction_mₑ": {"in the ab plane": 0.21, "along c": 0.29}, "hole_density_of_states_mass_mₑ": 0.98, "effective_density_of_valence_states_at_300_K_per_cm3": 2.4e+19, "valence_top_at": "near k = (0.17, 0, 0.29)", "distance_to_the_next_valence_band_eV": 1.09}, "ground_state": {"method": "r²SCAN+rVV10", "program": "dft", "energy_above_hull_meV_per_atom": 48, "magnetic_order": "none"}, "notes_on_the_results": {"notes": ["Spin–orbit coupling, which is left out, takes much of HSE06's gap, so the real masses may be far from these, and even several times lighter.", "Spin–orbit coupling may invert these bands, which would make these masses false."]}, "run_times": {"this_property": ["r²SCAN+rVV10 single point with band energies, 7 runs (3 atoms, 243 k-points): from 7 s (bands at 2 k-points) to 18 s (bands at 320 k-points) on 4 vCPUs (AMD EPYC), summing to 90 s.", "BoltzTraP2, band interpolation and Boltzmann transport (3 atoms, 3 bands, 806 irreducible k-points): 35 s on 4 vCPUs (AMD EPYC).", "Together these used 8.3 vCPU-minutes."]}}